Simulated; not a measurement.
{"step": "CH3CH2OH* → CH3CH2O* + H*", "covered_by": "Cl*, 6 in the cell, or 6.0 a nm²", "face": "Rh(111)", "about": "Part of a network of reactions for the thermal atomic layer deposition of Rh on itself. The slab was cut from the crystal at rev-vdW-DF2's lattice (a = 3.811 Å), and is 6.6 Å thick, with its lowest 50% of atoms held. In rev-vdW-DF2's tests of this slab with Cl, CO and an adatom, a finer k-mesh than the energies' moved an energy of adsorption by up to 0.01 eV (0.6%), a wider cell (where the site was the same) by 0.04 eV (2.1%), and more held layers by 0.06 eV (3.0%), where the percentages are of those energies' mean size. The clean slab has no moment in rev-vdW-DF2, but r²SCAN+rVV10 has a magnetic state that is 3 meV an atom lower, which isn't used.", "method": "Plane-wave PAW DFT in our DFT code. rev-vdW-DF2 made the structures and vibrations, from starts that learned potentials proposed, and r²SCAN+rVV10, optB88-vdW and RPBE are single points on those structures. optB88-vdW is close kin to rev-vdW-DF2, so their agreement shows little. RPBE has no dispersion, so it binds large fragments too weakly, to the slab and to each other. A star marks what is adsorbed. Energies are electronic, with no zero-point energy unless they say so. PET-MAD ran with D3 dispersion. The slab is Rh64, with its lowest 32 atoms held, in a cell of 1.01 nm² by 25 Å, with a dipole correction. Its k-mesh is 2×2 shifted for structures and 3×3 shifted for energies, which are extrapolated from a Gaussian smearing of 0.2 eV. Each energy had a search for lower electronic states. rev-vdW-DF2's also tested for a magnet, and the other methods have spin only where it found one. In a bond or a structure the slab's atoms are marked (s) and the layer's (l), and z is from the slab's highest atom under the layer alone. Atoms count as bonded within 1.22 times the sum of their covalent radii plus 0.1 Å, and hollows of different stacking aren't told apart. Wavenumbers are with the slab held still, so by the reduced mass the stretch of a bond to one of its atoms is too low, by up to about half where that atom is much the lighter. The layer is held still too, so the stretch of a heavy atom's bond to one of its light atoms can be several times too low. The layer's copies are spectators, and whatever the equation names is added to them. Every structure has that same count, which stay whole on the slab but are arranged anew, and its energy is taken against the layer alone, as its own search arranged it, which needn't be the lowest way. What is added can squeeze the spectators into the rest of a small cell, which can cost more than on a wide face at this coverage. Only a metal atom that is added, bare or in a complex, may bond to spectators, and not if one of its ligands is their like. Any other bond to one counts as another species, and so as another step. Whether such a layer would form, or last at a process's temperature, isn't tested here. Each reactant and product is at its lowest found, in a cell of its own with the whole layer.", "the_layer_alone_in_rev-vdW-DF2": {"copies_by_their_bonds": {"Cl to 3 Rh": 4, "Cl to 2 Rh": 2}}, "search": "The learned potential PET-MAD began 18 scans and 40 guesses with the bonds half made, tried tops in 64 further arrangements of the spectators, and refined the lowest. DFT tried 3 of its lowest paths, and a lower one may exist. Moves between sites, of the spectators too, are taken to be faster than the step.", "known_errors": ["Against 15 barriers of small molecules on Ru, Rh, Ir and NiAl, derived from measurements (three are those of functionals that match molecular beams, one of them RPBE), the mean absolute error was 0.41 eV (46% of the mean size) in rev-vdW-DF2, 0.50 (55%) in r²SCAN+rVV10, 0.35 (39%) in optB88-vdW and 0.16 (18%) in RPBE. On average rev-vdW-DF2 put the 7 from the gas 0.56 eV (77%) too low, the 5 splittings on the surface 0.29 eV (31%) too low and the 3 recombinations 0.28 eV (22%) too high. In rev-vdW-DF2, 29 differences between them of over 0.2 eV (0.87 on average) were 58% off, and 86% had the right sign. So rev-vdW-DF2 missed our pass mark (0.2 eV and 25%, with differences under 50% off and 85% right in sign). RPBE met it. Trends between faces are barely tested. No measured case had a halogen, a precursor or a large ligand, or was on Mo or a silicide.", "That check is of clean faces. Among spectators only two values were checked, water's binding among O on Ru and CO's barrier to burning among O on Rh (with 0.44 of a layer, against the measured 0.5), and the mean absolute error was 0.18 eV (20% of the mean size) in rev-vdW-DF2, 0.33 (37%) in r²SCAN+rVV10, 0.18 (21%) in optB88-vdW and 0.27 (30%) in RPBE. These are too few for a pass.", "A lower arrangement may exist. A fragment that is no step's reactant has seldom had such a start.", "Of 161 random states and tops on covered faces, a search twice as long from another seed found one lower by over 0.1 eV for 29 (18%), by 1.12 eV at most, and only a higher one for 25. It found one for 1 of the 2 that had none.", "In 14 random cases with no spin in the narrower cells, VASP's r²SCAN+rVV10 gave the saddles' heights over their two ends within 0.008 eV of this program's on average (1.0% of their mean size), and 0.04 eV at worst."], "outcome": "The top is a saddle that was converged on DFT's forces, with a negative curvature along its mode. DFT relaxations from its two sides gave the structures before and after it. Those could stop at 0.05 eV/Å, so either may be a shelf and no true minimum.", "top_above_the_reactants_eV": {"covered": {"rev-vdW-DF2": 1.07, "r²SCAN+rVV10": 1.18, "optB88-vdW": 1.14, "RPBE": 1.2, "range": "0.13 eV, 11% of their mean size (0.11 eV without RPBE)"}, "clean": {"rev-vdW-DF2": 0.8, "r²SCAN+rVV10": 0.84, "optB88-vdW": 0.85, "RPBE": 0.95}}, "top_above_the_free_molecule_eV": {"covered": {"rev-vdW-DF2": 0.23, "r²SCAN+rVV10": 0.13, "optB88-vdW": 0.17, "RPBE": 1.2, "range": "1.07 eV, 247% of their mean size (0.10 eV without RPBE)", "signs": "agree"}, "clean": {"rev-vdW-DF2": 0.05, "r²SCAN+rVV10": -0.1, "optB88-vdW": 0.04, "RPBE": 1.0}}, "top_above_the_products_eV": {"covered": {"rev-vdW-DF2": 0.66, "r²SCAN+rVV10": 0.79, "optB88-vdW": 0.7, "RPBE": 0.47, "range": "0.32 eV, 49% of their mean size (0.13 eV without RPBE)"}, "clean": {"rev-vdW-DF2": 1.04, "r²SCAN+rVV10": 1.19, "optB88-vdW": 1.04, "RPBE": 0.97}}, "reaction_energy_eV": {"covered": {"rev-vdW-DF2": 0.41, "r²SCAN+rVV10": 0.39, "optB88-vdW": 0.44, "RPBE": 0.73, "range": "0.34 eV, 69% of their mean size (0.05 eV without RPBE)", "signs": "agree"}, "clean": {"rev-vdW-DF2": -0.24, "r²SCAN+rVV10": -0.34, "optB88-vdW": -0.19, "RPBE": -0.02}}, "rise_of_the_top_from_the_clean_face_eV": {"rev-vdW-DF2": 0.18, "r²SCAN+rVV10": 0.23, "optB88-vdW": 0.14, "RPBE": 0.2, "range": "0.09 eV, 48% of their mean size (0.09 eV without RPBE)", "signs": "agree"}, "rates": {"about": "By transition-state theory, at kT/h over the highest in free energy of the top and the two sides, with no tunnelling, diffusion or count of equivalent paths. Where two fragments meet, a constant is per site, and is to be multiplied by both coverages. The adsorbate's atoms vibrate harmonically on a rigid slab, with imaginary modes and those under 50 cm⁻¹ raised to that, which understates the entropy of what is loosely bound. They leave out the layer's own vibrations and the entropy of its arrangements.", "°C": [200, 300, 400], "forward": {"rev-vdW-DF2_zero_point_change_to_the_top_eV": -0.23, "rev-vdW-DF2_prefactor_over_the_top_at_300_°C_per_s": "4.7e+12", "log10_rate_constant_per_s": {"rev-vdW-DF2": [3.7, 5.3, 6.5], "r²SCAN+rVV10": [2.5, 4.3, 5.6], "optB88-vdW": [3.0, 4.7, 6.0], "RPBE": [2.3, 4.1, 5.5], "range": [1.4, 1.2, 1.0], "range_without_RPBE": [1.2, 1.0, 0.9]}}, "backward": {"rev-vdW-DF2_zero_point_change_to_the_top_eV": -0.09, "rev-vdW-DF2_prefactor_over_the_top_at_300_°C_per_s": "2.3e+13", "log10_rate_constant_per_s": {"rev-vdW-DF2": [7.3, 8.4, 9.2], "r²SCAN+rVV10": [5.8, 7.2, 8.2], "optB88-vdW": [6.8, 8.0, 8.9], "RPBE": [9.2, 10.0, 10.6], "range": [3.4, 2.8, 2.4], "range_without_RPBE": [1.5, 1.2, 1.0]}}, "from_the_gas": {"about": "Of an ideal gas that is trapped at every collision, and then either leaves or takes this step, on 15 sites a nm². It assumes a free way to where the path begins, which may be a ready hole in the layer, so the real chance may be orders of magnitude lower.", "collisions_per_site_and_s_at_10_Pa": [12000.0, 11000.0, 10000.0], "log10_chance_per_collision_if_the_way_in_is_free": {"rev-vdW-DF2": [-4.8, -4.5, -4.3], "r²SCAN+rVV10": [-3.7, -3.6, -3.5], "optB88-vdW": [-4.2, -4.1, -3.9], "RPBE": [-15.2, -13.1, -11.6], "range": [11.5, 9.5, 8.1], "range_without_RPBE": [1.1, 0.9, 0.8]}}}, "in_rev-vdW-DF2": {"apart": {"CH3CH2OH*": "O to 1 Rh", "CH3CH2O*": "O to 3 Rh", "H*": "H to 3 Rh"}, "along_the_path": {"before": {"eV_against_the_top_on_the_structures_mesh": -1.05, "parting_O8–H9_Å": 0.98, "bonded": "O to 1 Rh"}, "top": {"eV_against_the_top_on_the_structures_mesh": 0.0, "parting_O8–H9_Å": 1.53, "bonded": "O to 1 Rh; H to 2 Rh"}, "after": {"eV_against_the_top_on_the_structures_mesh": -0.41, "parting_O8–H9_Å": 3.4, "bonded": "O to 1 Rh; H to 3 Rh"}}, "at_the_top": {"bonds_to_the_slab_Å": {"O8–Rh(s)": [2.05], "H9–Rh(s)": [1.81, 1.96]}, "own_bonds_Å": {"C1–H2": 1.1, "C1–H3": 1.1, "C1–H4": 1.1, "C1–C5": 1.52, "C5–H6": 1.1, "C5–H7": 1.1, "C5–O8": 1.43}, "bader_charge_e": -0.22, "bader_charges_e": {"C1": 0.03, "H2": 0.01, "H3": 0.01, "H4": 0.01, "C5": 0.48, "H6": 0.01, "H7": 0.02, "O8": -0.91, "H9": 0.13}, "work_function_eV": {"the_layer_alone": 5.45, "with_it": 5.23}, "wavenumbers_cm-1": "888i 33 74 110 184 191 234 268 515 526 788 863 922 994 1067 1114 1240 1319 1350 1426 1429 1449 2911 2943 2945 3013 3022", "to_the_nearest_spectators_Å": ["H6–Cl(l) 2.71", "H7–Cl(l) 2.85", "H6–Cl(l) 2.88"], "structure_Å": "C1 0.00 0.00 4.36; H2 -0.69 0.22 5.20; H3 0.94 0.55 4.53; H4 0.22 -1.08 4.36; C5 -0.64 0.42 3.05; H6 -1.58 -0.13 2.88; H7 -0.88 1.50 3.04; O8 0.29 0.14 2.00; H9 0.03 -1.15 1.22; Rh(s) 0.08 0.60 0.02; Rh(s) -1.21 -1.75 0.04; Rh(s) 1.47 -1.73 0.02; Cl(l) -4.03 0.61 1.98; Cl(l) -0.56 4.12 1.98; Cl(l) -2.59 -2.63 1.86"}}, "doubts": ["The barrier to getting through the layer from the gas has no estimate here, and may be what limits this step."], "run_times": ["a search for a fragment's layers with the learned potential PET-MAD (80 atoms): 1,320 s on 16 vCPUs (AMD EPYC).", "anneals by molecular dynamics, and relaxations with a learned potential, and not DFT (70 atoms): 82 s on one shared H100.", "relaxations with a learned potential, and not DFT (70 atoms): 1 s on one shared H100.", "rev-vdW-DF2 relaxation of a slab in our DFT code, 4 runs (70 atoms): 43 to 54 s each on 16 vCPUs (AMD EPYC).", "rev-vdW-DF2 single point on a slab in our DFT code, with a search for lower electronic states, 4 runs (70 to 79 atoms): 23 to 1,165 s each on 16 vCPUs (AMD EPYC, Intel Xeon).", "a search for a fragment's poses with the learned potential PET-MAD (73 atoms): 533 s on 16 vCPUs (AMD EPYC).", "a search for a step's saddles with the learned potential PET-MAD, 2 runs (73 to 79 atoms): 590 to 966 s each on 16 vCPUs (AMD EPYC, Intel Xeon).", "a search for a fragment's poses among spectators with the learned potential PET-MAD (79 atoms): 342 s on 16 vCPUs (Intel Xeon).", "rev-vdW-DF2 search for a saddle and its ends in our DFT code, with the learned potential PET-MAD choosing the steps (79 atoms): 1,180 s on 16 vCPUs (AMD EPYC).", "r²SCAN+rVV10 single point on a slab in our DFT code, with a search for lower electronic states, 2 runs (70 to 79 atoms): 138 to 246 s each on 16 vCPUs (AMD EPYC).", "optB88-vdW single point on a slab in our DFT code, with a search for lower electronic states, 2 runs (70 to 79 atoms): 42 to 65 s each on 16 vCPUs (AMD EPYC).", "RPBE single point on a slab in our DFT code, with a search for lower electronic states, 2 runs (70 to 79 atoms): 34 to 43 s each on 16 vCPUs (AMD EPYC).", "rev-vdW-DF2 force constants of an adsorbate by finite differences in our DFT code, 2 runs (79 atoms): 409 to 570 s each on 16 vCPUs (AMD EPYC)."]}